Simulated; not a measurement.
{"stack_from_the_bottom_up": "Rh(111) | 2 atomic planes of W(110) | Rh(111)", "subject": "The electrical resistance and the adhesion of a thin crystalline layer between two conductors, as at the floor of a via in a chip's wiring.", "series": ["Conductors on both sides of 2 atomic planes of W(110) (what changes is the conductor, and with it the match of the lattices)", "Films of W(110) between two crystals of Rh(111) (what changes is the film's thickness)"], "method": {"structure": "Plane-wave PAW r²SCAN in our DFT code, at 0 K, with a smooth cutoff centred on 450 eV and no spin–orbit coupling. The slab has 70 atoms and 37 Å², with vacuum beyond it and a dipole correction. Its crystals share one plane lattice, at which each bulk was relaxed along the normal. Each lead's outer planes keep that bulk's spacing, and the upper ones move as one block. The rest was relaxed with 22 k-points in the plane and 0.2 eV of Gaussian smearing, without spin.", "search": "The learned potentials PET-MAD-XS and PET-MAD proposed forms, in 360 relaxations and short anneals. Those varied each crystal's translation and twin, and the number of each lead's atoms at its face (by whole formula units), which come from or go to its bulk. 2 of 2 independent searches ended within 0.01 J/m² of PET-MAD's lowest. r²SCAN relaxed 7 forms, and the lowest that kept both leads' crystals whole is given, whose start PET-MAD had put 0.02 J/m² over its own. The faces, their terminations and orientation, and the repeat were chosen, and not searched. The interfaces were kept sharp, so mixing and reaction weren't tried.", "resistance": "Landauer transmission at zero bias between two semi-infinite perfect crystals, from plane-wave PAW DFT in our DFT code, in r²SCAN, PBEsol and LAK (the meta-GGA of Lebeda, Aschebrock and Kümmel), all on one structure. The junction's potential comes from a slab of 130 atoms, with about 15 Å or more of each crystal, k-points that span 38 Å or more, a Gaussian smearing of 0.1 eV and no search for lower electronic states. Each crystal's potential comes from a bulk run of its own. The plane waves fade out smoothly around 450 eV in r²SCAN, 360 eV in PBEsol and 570 eV in LAK. The conductance per area, G, is averaged over the electrons' energies at 300 K, with the atoms at rest, and is summed over 128 inequivalent k-points in r²SCAN, on a fixed mesh of 18×14. With G₁ and G₂ the perfect crystals' ballistic conductances, the specific resistance is 1/G − (1/G₁ + 1/G₂)/2, a formula that takes the arriving electrons' directions to be randomised. 1 fΩ m² is 10⁻¹⁵ Ω m².", "adhesion": "The work of adhesion parts two materials. A bare lead is left with a perfect, pure face, for which any atoms come from or go to its bulk, and a film stays on its other side. The stack has the same layers from both ends, so only its upper side was parted. Each half keeps the stack's plane lattice, and was shaken and relaxed by r²SCAN, with no search for reconstructions. The energies are single points with 46 k-points and 0.15 eV of smearing, extrapolated to none, each with a search for lower electronic states, which tries other magnetic orders in r²SCAN only. PBEsol and RPBE use r²SCAN's structures, scaled evenly to their own mean volume of the two leads."}, "checks_and_errors": {"resistance": "This method missed its lab check. On sharp joins of 27 pairs of elemental metals, the main method differed from the resistances measured in cold, mostly sputtered multilayers by a factor of 1.8 on average, with 16 too high, and several off by over threefold. A magnet counted by a quarter of the sum of its two spins' resistances. Without the 4 pairs that mix most in those samples the mean factor was 1.6. Where two pairs' measurements differ by over 75%, it ordered them rightly 83% of the time. Through a layer of h-BN it was many orders of magnitude under the one measurement, whose transferred sheet may not have been in clean contact. We found no usable measurement for a conducting liner, a residue or a compound's join. As a second code, SIESTA with TBtrans repeated 88 of our smaller junctions in PBEsol, on the same structures and by the same formula. Of those, 53 had a liner or residue, and 81 were drawn at random. It gave no result on 2 more. It hadn't finished 2 more. Our DFT code's whole resistance differed from SIESTA's by a median 1.9%, and by at most 17%.", "adhesion": "Works of adhesion missed our lab check, on 12 similar pairs, nearly all with Cu. Clean cells at 0 K differed from the measurements, most of which were made hot, by 99% of their size on average (10 too high).", "our_tests_of_these_stacks": "In 12 stacks, longer leads with refined k-points moved the resistance by under 4%, but by 9% through graphene. In eight, denser k-points moved the work by under 1%. Relaxing 4 Å more of each lead moved the work by up to 3%, and the resistance by up to 4% in six joins and by 5, 9 and 21% through three crystalline films. In 11 such stacks drawn at random, a search of twice the effort from another seed found a form over 0.01 J/m² lower once, by 0.08 J/m². The match matters more: Mo(001) | TiN(001) | Mo(001) had about three times the resistance and twice the adhesion with Mo[100] along TiN[110], atom for atom, as with their cube axes aligned, at 8:9 cells.", "limits": "The film has no vacancies or grain boundaries, and its atoms are at rest, so it lacks a real film's own resistivity, and its resistance needn't rise with its thickness. A real liner is often amorphous, off its formula or oxidised. A small repeat has no widely spaced misfit dislocations, and fixes the crystals' orientation and strain."}, "layers_in_r²SCAN": {"lower Rh": {"crystal": "fcc", "surface_cells": 6, "principal_strains_in_the_plane_percent": [-0.6, -1.2], "strain_along_the_normal_percent": 0.5}, "W": {"crystal": "bcc", "surface_cells": 5, "principal_strains_in_the_plane_percent": [2.6, 1.2], "height_from_its_lowest_atom_to_its_highest_A": 2.22, "mean_and_largest_distance_of_an_atom_from_its_crystal's_site_A": [0.05, 0.09], "least_angle_between_its_closest_rows_and_those_of_the_crystal_below_deg": 19}, "upper Rh": {"crystal": "fcc", "surface_cells": 6, "principal_strains_in_the_plane_percent": [-0.6, -1.2], "strain_along_the_normal_percent": 0.5, "least_angle_between_its_closest_rows_and_those_of_the_crystal_below_deg": 19, "orientation": "the lower lead's"}, "atoms_added_to_the_lower_and_the_upper_lead's_perfect_face": [0, 0]}, "resistance": {"by_method": {"r²SCAN": {"specific_resistance_fOhm_m2": 1.35, "conductance_per_fOhm_m2": 0.557, "perfect_crystal's_ballistic_conductance_per_fOhm_m2": 2.23, "percent_of_channels_reflected": 75.1, "change_in_the_resistance_on_every_other_k_point_percent": -1.6}, "PBEsol": {"specific_resistance_fOhm_m2": 1.27, "conductance_per_fOhm_m2": 0.5817, "perfect_crystal's_ballistic_conductance_per_fOhm_m2": 2.22, "percent_of_channels_reflected": 73.8, "change_in_the_resistance_on_every_other_k_point_percent": -1.0}, "LAK": {"specific_resistance_fOhm_m2": 1.45, "conductance_per_fOhm_m2": 0.5277, "perfect_crystal's_ballistic_conductance_per_fOhm_m2": 2.26, "percent_of_channels_reflected": 76.6, "change_in_the_resistance_on_every_other_k_point_percent": -1.8}}, "range_across_methods_as_percent_of_their_mean": 13.6, "what_it_adds_to_a_via_of_10_by_10_nm_in_r²SCAN_ohm": 13.5}, "adhesion": {"W | upper Rh": {"work_of_adhesion_J_m2": {"r²SCAN": 5.13, "PBEsol": 5.39, "RPBE": 4.36}, "work_functions_of_the_parted_faces_in_r²SCAN_eV": {"lower half": 4.72, "upper half": 5.17}}}, "with_copper_for_comparison": {"Cu(111) | 2 atomic planes of W(110) | Cu(111)": {"specific_resistance_fOhm_m2": {"r²SCAN": 0.757, "PBEsol": 0.733, "LAK": 0.846}, "work_of_adhesion_J_m2": {"r²SCAN": 3.74, "PBEsol": 3.97, "RPBE": 2.98}}}, "bonds_and_charges_in_r²SCAN": {"lower Rh | W": {"spacing_of_the_two_first_layers_A": 2.24, "their_ranges_of_heights_A": [0.28, 0.03], "pairs_of_the_two_materials": {"Rh-W": {"shortest_A": 2.44, "within_3.44_A": {"per_nm2": 43.4, "mean_A": 2.81}}}, "atoms_at_the_interface": {"lower Rh": {"Rh": {"atoms": 6, "mean_bader_charge_e": -0.25, "mean_hirshfeld_moment_muB": -0.01}}, "W": {"W": {"atoms": 5, "mean_bader_charge_e": 0.32, "mean_hirshfeld_moment_muB": 0.0}}}}, "W | upper Rh": {"spacing_of_the_two_first_layers_A": 2.25, "their_ranges_of_heights_A": [0.03, 0.27], "pairs_of_the_two_materials": {"W-Rh": {"shortest_A": 2.44, "within_3.44_A": {"per_nm2": 43.4, "mean_A": 2.8}}}, "atoms_at_the_interface": {"W": {"W": {"atoms": 5, "mean_bader_charge_e": 0.32, "mean_hirshfeld_moment_muB": 0.0}}, "upper Rh": {"Rh": {"atoms": 6, "mean_bader_charge_e": -0.25, "mean_hirshfeld_moment_muB": -0.01}}}}, "the leads' deeper relaxed planes": {"lower Rh": {"Rh": {"atoms": 12, "mean_bader_charge_e": -0.01, "mean_hirshfeld_moment_muB": -0.06}}, "upper Rh": {"Rh": {"atoms": 12, "mean_bader_charge_e": -0.01, "mean_hirshfeld_moment_muB": -0.06}}}, "net_bader_charge_e_per_nm2": {"lower Rh": -4.3, "W": 8.6, "upper Rh": -4.3}}, "notes": ["r²SCAN found moments of up to 0.3 μB in the stack, 0.4 μB in the lower half and 0.4 μB in the upper half, counting the slab's far faces. The other methods' single points lost them, so those moments may be an artefact of r²SCAN."], "structure": {"about": "The relaxed slab. Its first 12 atoms and its next 12 are perfect crystal, which the lower and the upper lead continue.", "cell_A": [[5.335, 0.0, 0.0], [1.3736, 6.9069, 0.0], [0.0, 0.0, 38.0]], "atoms_A": [["Rh", 2.821, 6.17, 8.705], ["Rh", 5.462, 1.566, 8.705], ["Rh", 4.141, 3.868, 8.705], ["Rh", 5.489, 6.17, 8.705], ["Rh", 2.794, 1.566, 8.705], ["Rh", 1.474, 3.868, 8.705], ["Rh", 0.115, 0.029, 6.5], ["Rh", 4.13, 2.332, 6.5], ["Rh", 2.809, 4.634, 6.5], ["Rh", 2.783, 0.029, 6.5], ["Rh", 1.462, 2.332, 6.5], ["Rh", 5.477, 4.634, 6.5], ["Rh", 3.928, 2.331, 28.71], ["Rh", 2.607, 4.634, 28.71], ["Rh", 5.248, 0.029, 28.71], ["Rh", 1.26, 2.331, 28.71], ["Rh", 5.275, 4.634, 28.71], ["Rh", 2.58, 0.029, 28.71], ["Rh", 5.26, 1.566, 30.916], ["Rh", 3.939, 3.868, 30.916], ["Rh", 2.619, 6.17, 30.916], ["Rh", 2.592, 1.566, 30.916], ["Rh", 1.272, 3.868, 30.916], ["Rh", 5.286, 6.17, 30.916], ["W", 5.916, 6.471, 17.611], ["W", 3.43, 5.062, 17.596], ["W", 0.93, 3.682, 17.604], ["W", 3.938, 2.295, 17.604], ["W", 1.573, 0.925, 17.626], ["W", 1.97, 5.759, 19.817], ["W", 4.812, 4.359, 19.808], ["W", 2.454, 2.991, 19.786], ["W", 5.425, 1.622, 19.811], ["W", 3.09, 0.244, 19.811], ["Rh", 5.336, 4.667, 22.172], ["Rh", 2.505, -0.005, 22.167], ["Rh", 1.268, 2.342, 22.062], ["Rh", 2.636, 4.59, 22.004], ["Rh", 5.192, 0.043, 22.006], ["Rh", 3.923, 2.334, 21.897], ["Rh", 1.289, 3.85, 24.328], ["Rh", 5.262, 6.176, 24.336], ["Rh", 2.593, 1.563, 24.299], ["Rh", 3.959, 3.852, 24.304], ["Rh", 2.583, 6.159, 24.344], ["Rh", 5.252, 1.559, 24.326], ["Rh", 2.602, 3.096, 26.526], ["Rh", 1.271, 5.396, 26.537], ["Rh", 3.918, 0.796, 26.53], ["Rh", 5.269, 3.095, 26.531], ["Rh", 3.939, 5.395, 26.535], ["Rh", 1.251, 0.795, 26.534], ["Rh", 5.43, 6.136, 15.241], ["Rh", 1.554, 3.899, 15.256], ["Rh", 2.783, 1.553, 15.354], ["Rh", 2.792, 6.219, 15.405], ["Rh", 4.197, 3.859, 15.409], ["Rh", 5.458, 1.565, 15.516], ["Rh", 2.766, 0.046, 13.088], ["Rh", 5.503, 4.627, 13.079], ["Rh", 1.461, 2.334, 13.117], ["Rh", 0.095, 0.047, 13.109], ["Rh", 2.845, 4.646, 13.072], ["Rh", 4.137, 2.34, 13.09], ["Rh", 1.452, 0.801, 10.89], ["Rh", 4.157, 5.408, 10.878], ["Rh", 5.472, 3.101, 10.886], ["Rh", 4.121, 0.802, 10.885], ["Rh", 1.489, 5.409, 10.88], ["Rh", 2.802, 3.103, 10.881]]}, "run_times": ["r²SCAN relaxation of a bulk crystal, in our DFT code, 2 runs (1 atoms): 4 to 5 s each on 8 vCPUs (AMD EPYC).", "r²SCAN relaxation of the bulk crystals on their common plane lattice, in our DFT code (1 atoms): 68 s on 16 vCPUs (Intel Xeon).", "search for the stack's forms with the learned potentials PET-MAD-XS and PET-MAD, 2 runs (70 atoms): 325 to 415 s each on 16 vCPUs (AMD EPYC).", "r²SCAN relaxation of the stack, in our DFT code, 7 runs (68 to 70 atoms): 546 to 1,674 s each on 16 vCPUs (AMD EPYC, Intel Xeon).", "r²SCAN single point of a strained bulk crystal, in our DFT code (1 atoms): 63 s on 16 vCPUs (Intel Xeon).", "r²SCAN single point, in our DFT code, 3 runs (30 to 70 atoms): 722 to 2,531 s each on 16 vCPUs (AMD EPYC, Intel Xeon).", "r²SCAN relaxation of one of the parted halves, in our DFT code, 2 runs (30 to 40 atoms): 52 to 196 s each on 16 vCPUs (AMD EPYC, Intel Xeon).", "PBEsol relaxation of a bulk crystal, in our DFT code (1 atoms): 9 s on 8 vCPUs (AMD EPYC).", "PBEsol single point, in our DFT code, 3 runs (30 to 70 atoms): 102 to 615 s each on 16 vCPUs (Intel Xeon).", "RPBE relaxation of a bulk crystal, in our DFT code (1 atoms): 6 s on 8 vCPUs (AMD EPYC).", "RPBE single point, in our DFT code, 3 runs (30 to 70 atoms): 198 to 585 s each on 16 vCPUs (Intel Xeon).", "r²SCAN transmission in our DFT code (130 atoms): 55 s on one H100.", "PBEsol transmission in our DFT code (130 atoms): 57 s on one H100.", "LAK transmission in our DFT code (130 atoms): 65 s on one H100."]}